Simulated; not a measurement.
{"formula": "C24H30Dy2O18P6", "space_group": "P-1", "property": "band gap under pressure", "method": {"name": "r²SCAN+rVV10, from cells of slightly less and more volume with the shape and atoms relaxed, at 0 K", "program": "our DFT code", "known_error": "In our tests of r²SCAN on nine mostly stiff crystals without moments, the gap's dE/d ln V was on average 1.0 eV from the measured one and its dE/dP 7 meV per GPa, though a soft crystal's error per GPa can be many times that; none of those tests used our PAW files with 4f in the core."}, "notes": ["With 4f held in the core, the band edges are those of the other electrons, and the real crystal may have a 4f level between them.", "The remaining notes are on the crystal's structure and ground state.", "Dy is calculated as trivalent, with its 4f electrons held in the core, so their moment and levels are left out. Its PAW file is pslibrary's, regenerated with an added f projector that was set by agreement with VASP.", "The gap in r²SCAN+rVV10 is usually too narrow, but the 4f levels that are left out, above all Pr's and Tb's, can really lie inside a wide gap, and make the real one narrower still."], "structure": {"cell": {"a": 8.9, "b": 9.294, "c": 12.024, "alpha": 67.93, "beta": 70.09, "gamma": 64.89}, "sites": [["Dy", "2i", 0.1592, 0.2007, 0.0062], ["H", "2i", 0.0378, 0.7486, 0.497], ["H", "2i", 0.102, 0.9365, 0.7804], ["H", "2i", 0.0897, 0.8651, 0.6076], ["H", "2i", 0.1259, 0.3953, 0.3154], ["H", "2i", 0.1711, 0.5396, 0.6961], ["H", "2i", 0.1829, 0.0802, 0.4356], ["H", "2i", 0.2461, 0.7401, 0.3064], ["H", "2i", 0.2934, 0.5915, 0.2297], ["H", "2i", 0.3038, 0.2514, 0.6019], ["H", "2i", 0.3304, 0.8381, 0.9968], ["H", "2i", 0.3846, 0.428, 0.7056], ["H", "2i", 0.3691, 0.9558, 0.703], ["H", "2i", 0.4161, 0.6582, 0.8947], ["H", "2i", 0.3975, 0.4695, 0.4346], ["H", "2i", 0.4202, 0.1844, 0.3163], ["C", "2i", 0.0202, 0.6394, 0.4987], ["C", "2i", 0.0713, 0.4416, 0.3962], ["C", "2i", 0.0931, 0.5829, 0.3936], ["C", "2i", 0.1902, 0.6749, 0.2813], ["C", "2i", 0.2224, 0.8375, 0.5603], ["C", "2i", 0.2858, 0.5494, 0.7029], ["C", "2i", 0.2744, 0.9591, 0.4643], ["C", "2i", 0.3397, 0.6812, 0.598], ["C", "2i", 0.4448, 0.9294, 0.405], ["C", "2i", 0.4373, 0.2263, 0.5572], ["C", "2i", 0.51, 0.6514, 0.5378], ["C", "2i", 0.5004, 0.9377, 0.6977], ["P", "2i", 0.057, 0.8285, 0.1772], ["P", "2i", 0.2411, 0.5821, 0.8505], ["P", "2i", 0.4876, 0.0654, 0.1552], ["O", "2i", 0.0149, 0.2565, 0.8662], ["O", "2i", 0.0888, 0.0557, 0.744], ["O", "2i", 0.1012, 0.7488, 0.8579], ["O", "2i", 0.1578, 0.9318, 0.0739], ["O", "2i", 0.1912, 0.4409, 0.9481], ["O", "2i", 0.3036, 0.1156, 0.1525], ["O", "2i", 0.3956, 0.0945, 0.8776], ["O", "2i", 0.4149, 0.5795, 0.8578], ["O", "2i", 0.4399, 0.7915, 0.9399]], "relaxed_in": "r²SCAN+rVV10", "starting_structure": "a measured one from the Crystallography Open Database"}, "values": {"gap_slope_with_pressure_meV_per_GPa": -74.8, "gap_slope_with_log_volume_eV": 1.31, "least_direct_gap_slope_with_log_volume_eV": 1.26, "hydrostatic_bulk_modulus_GPa": 17.5}, "ground_state": {"method": "r²SCAN+rVV10", "program": "our DFT code", "energy_above_hull_meV_per_atom": 86, "band_gap_eV": 4.15, "magnetic_order_without_4f_moments": "none"}, "notes_on_the_results": {"notes": ["With 2% less and more volume (steps of 0.02 in ln V), and the shape and atoms relaxed, the pressure changes by +0.37 and −0.33 GPa, which is a bulk modulus of 17.5 GPa. Each 1% of volume changes a by 0.44%, b by 0.36% and c by 0.27%, and the angles too.", "The r²SCAN+rVV10 gap changes by −26 meV when squeezed and by +27 meV when stretched, so dE/d ln V is 1.31 eV and dE/dP is −74.8 meV per GPa.", "The least direct gap changes by −24 meV when squeezed and by +26 meV when stretched, so its dE/d ln V is 1.26 eV and its dE/dP is −71.8 meV per GPa."]}, "run_times": {"this_property": ["Our DFT code, r²SCAN+rVV10 relaxation in a fixed cell, 11 runs (80 atoms, 60 k-points): from 67 s (4 steps) to 4.2 min (10 steps) on 16 vCPUs, summing to 27 min.", "Our DFT code, r²SCAN+rVV10 single point with band energies, 3 runs (80 atoms, 12 k-points): from 30 s (bands at 65 k-points) to 67 s (bands at 66 k-points) on 16 vCPUs (Intel Xeon), summing to 2.4 min.", "Together these used 7.8 vCPU-hours."]}}